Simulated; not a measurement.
{"formula": "Ba4InNbO8", "space_group": "Cmmm", "property": "Seebeck coefficient against doping and temperature", "of": {"carriers": "holes"}, "method": {"name": "Boltzmann equation at a constant relaxation time, on HSE06's bands with spin–orbit coupling, as our own script fitted them to its levels and r²SCAN's", "program": "The DFT code and BoltzTraP2 26.3.1", "known_error": "In our only tests with gaps over 1 eV in r²SCAN, on three oxides and TiCoSb, whose gaps reach 2.2 eV, it fell short of all 14 measured coefficients, typically by a third."}, "notes": ["BoltzTraP2 interpolated the bands from 115 k-points that symmetry leaves distinct, and misses further points near the edges by about 2 meV.", "Each mass is that of one parabolic band with as many holes and the same conductivity or Seebeck coefficient.", "The values without an axis are for grains of all orientations side by side.", "While one sign of carrier conducts, the coefficient depends on how the relaxation time changes with energy, and not on its length. The second set of values has scattering in proportion to the density of states, which in doped crystals missed measurements by more, nearly always falling short, and sometimes had the wrong sign.", "Doping only moves the Fermi level in the static crystal's bands, which is crude at 10²¹ per cm³. Phonon drag and polarons are left out, and whether the crystal can be so doped or so heated isn't calculated.", "The remaining notes are on the crystal's structure and ground state.", "In a wide-gap oxide of Ti, V, Nb, Ta, Mo or W, the gap in r²SCAN is typically 0 to 15% below the measured edge of absorption, by our tests."], "caution": "Some of these results are doubtful; see the notes after them.", "values": {"net_doping_per_cm3": [1e+18, 1e+19, 1e+20, 1e+21], "seebeck_coefficient_microvolt_per_K": {"300 K": [595, 399, 222, 126], "600 K": [763, 565, 372, 201], "900 K": [837, 639, 442, 252]}, "seebeck_coefficient_with_scattering_by_density_of_states_microvolt_per_K": {"300 K": [500, 304, 122, -11], "600 K": [632, 434, 239, 70], "900 K": [716, 517, 321, 138]}, "seebeck_coefficient_by_axis_microvolt_per_K": {"a": {"300 K": [611, 415, 238, 133], "600 K": [774, 577, 382, 207], "900 K": [840, 642, 444, 253]}, "b": {"300 K": [563, 366, 185, 84], "600 K": [725, 527, 335, 178], "900 K": [822, 623, 427, 246]}, "c": {"300 K": [599, 403, 227, 135], "600 K": [768, 570, 376, 204], "900 K": [840, 642, 445, 255]}}, "conductivity_over_relaxation_time_1e18_per_ohm_m_s": {"300 K": [0.014, 0.14, 1.3, 8.9], "600 K": [0.0081, 0.081, 0.79, 6.7], "900 K": [0.0057, 0.057, 0.57, 5.2]}, "conductivity_over_relaxation_time_by_axis_1e18_per_ohm_m_s": {"a": {"300 K": [0.018, 0.18, 1.7, 13], "600 K": [0.012, 0.12, 1.2, 10], "900 K": [0.0086, 0.086, 0.85, 7.9]}, "b": {"300 K": [0.011, 0.11, 0.93, 4.4], "600 K": [0.0046, 0.045, 0.43, 3.2], "900 K": [0.0028, 0.028, 0.28, 2.5]}, "c": {"300 K": [0.013, 0.13, 1.2, 8.8], "600 K": [0.008, 0.08, 0.78, 6.7], "900 K": [0.0057, 0.057, 0.57, 5.3]}}, "fermi_level_below_the_valence_band_top_eV": {"300 K": [-0.11, -0.05, 0.02, 0.11], "600 K": [-0.31, -0.19, -0.07, 0.06], "900 K": [-0.55, -0.37, -0.19, 0.0]}, "conductivity_mass_in_electron_masses": {"300 K": [2.0, 2.0, 2.2, 3.2], "600 K": [3.5, 3.5, 3.6, 4.2], "900 K": [4.9, 4.9, 5.0, 5.4]}, "seebeck_mass_in_electron_masses": {"300 K": [2.2, 2.2, 2.5, 4.8], "600 K": [4.0, 4.0, 4.2, 4.9], "900 K": [4.8, 4.8, 4.8, 5.0]}, "highest_power_factor_over_relaxation_time_1e10_W_per_m_K2_s": {"300 K": 14, "600 K": 27, "900 K": 33}, "doping_at_that_power_factor_per_cm3": {"300 K": 1e+21, "600 K": 1e+21, "900 K": 1e+21}, "seebeck_coefficient_at_that_power_factor_microvolt_per_K": {"300 K": 126, "600 K": 201, "900 K": 252}, "gap_of_these_bands_eV": 4.59}, "structure": {"cell": {"a": 5.885, "b": 13.357, "c": 5.899}, "sites": [["Ba", "4i", 0, 0.3535, 0], ["Ba", "4j", 0, 0.1455, 0.5], ["In", "2a", 0, 0, 0], ["Nb", "2c", 0.5, 0, 0.5], ["O", "4i", 0, 0.161, 0], ["O", "4j", 0, 0.3482, 0.5], ["O", "8o", 0.261, 0, 0.2637]], "relaxed_in": "r²SCAN", "starting_structure": "a guess, made by putting other elements into another crystal's structure, and relaxing or resizing it with learned potentials"}, "ground_state": {"method": "r²SCAN", "program": "dft", "energy_above_hull_meV_per_atom": 0, "magnetic_order": "none"}, "notes_on_the_results": {"notes": ["The bands are r²SCAN's, corrected by a fit to HSE06's own levels at 38 k-points. Near the edges the fit misses a point that is left out of it by about 4 meV, on average.", "The bands have a gap of 4.59 eV, against a gap of 3.62 eV in r²SCAN with spin–orbit coupling.", "Within 0.3 eV of their top, the valence bands have maxima at the zone-boundary point k = (0, 1, 0.5) (one valley), at the zone-boundary point k = (0.5, 0.5, 0) (2 valleys, 0.11 eV lower), at a point near k = (0, 1, 0.32) (2 valleys, 0.15 eV lower), at Γ (one valley, 0.15 eV lower) and further off at other points. Here k is in the reciprocal axes of the conventional cell. Valleys with a barrier of under 15 meV between them count as one.", "The highest power factor is sought among the dopings of 10¹⁷ to 10²¹ per cm³ that give the coefficient the carriers' own sign, and leave the Fermi level within 0.5 eV of the gap. At 300, 600 and 900 K it is still rising at one of those limits."]}, "run_times": {"this_property": ["r²SCAN+SOC single point with band energies, 4 runs (14 atoms, 36 k-points): from 9 s (bands at 8 k-points) to 48 s (bands at 121 k-points) on 16 vCPUs (AMD EPYC), summing to 86 s.", "Gaussian-process model of a hybrid's correction to the bands, 3 runs: 1 to 2 s each on 4 vCPUs (AMD EPYC), summing to 5 s.", "HSE06+SOC single point with band energies, 2 runs (14 atoms, 3×3×3 k-mesh, light settings): 59 s (bands at 12 k-points) and 87 s (bands at 18 k-points) on 16 vCPUs (AMD EPYC).", "BoltzTraP2, band interpolation and Boltzmann transport (14 atoms, 17 bands, 115 irreducible k-points): 6 s on 4 vCPUs (AMD EPYC).", "BoltzTraP2, band interpolation and search for valleys (14 atoms, 17 bands, 115 irreducible k-points): 3 s on 4 vCPUs (AMD EPYC).", "Together these used 63 vCPU-minutes."]}}